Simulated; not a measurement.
{"formula": "Hf2B3", "space_group": "Cmcm", "property": "optical response and colour of a metal", "method": {"name": "r²SCAN", "program": "dft", "known_error": "In our tests on 21 metals, its reflectance near 633 nm missed the measured one by 4 percentage points in the median, but by 19 to 28 in copper, TiN and AuAl₂, and in an earlier test by 38 in VN."}, "notes": ["The spectrum is that of independent particles, without local fields or spin–orbit coupling. The free electrons' damping isn't calculated, but taken as 0.1 eV. The transitions between bands are smeared by 0.1 eV, and their lifetimes, which would smooth peaks and dips, are left out.", "A reflectance is a flat surface's at normal incidence, and the colour is that of its mirror reflection in daylight. They and ε are means over polarisations. The film is free-standing and has that mean ε, and the sunlight is AM1.5G. The sphere is far smaller than the wavelength, and a value for a range is a mean over photon energy.", "The lowest plasmon is taken as the first energy at which ε₁ rises through zero with an ε₂ under 2, or under 5 if that zero is sharp. The strongest peak of energy loss can lie far higher. Over 8 eV ε₁ often grazes zero, so the plasmon can be many eV wide, and another zero could have counted. Its energy hasn't been tested against measurement."], "values": {"unscreened_plasma_energy_of_free_electrons_eV": 4.28, "least_unscreened_plasma_energy_over_polarisations_eV": 3.78, "polarisation_of_plasmon_and_onset": "along c", "lowest_plasmon_eV": 22.18, "interband_onset_eV": null, "reflectance_percent": {"450 nm": 46, "550 nm": 46, "633 nm": 46, "650 nm": 46}, "permittivity_at_633_nm": {"ε1": 6.0, "ε2": 16}, "interband_ε2": {"0.5 eV": 20, "0.75 eV": 24, "1 eV": 26, "1.25 eV": 24, "1.5 eV": 18, "2 eV": 16, "3 eV": 15, "5 eV": 9.2}, "colour_CIELAB": {"L*": 73, "a*": 0, "b*": 0, "C*": 0}, "sunlight_absorbed_by_an_opaque_piece_percent": 49, "daylight_through_a_10_nm_film_percent": 27, "width_of_hyperbolic_range_eV": 0.0, "absorption_of_a_small_sphere_in_water_um2_per_um3": {"400 to 700 nm": 13, "700 to 1350 nm": 6.3}, "mean_interband_ε2_from_800_to_2500_nm": 23}, "structure": {"cell": {"a": 3.479, "b": 20.104, "c": 3.168}, "sites": [["Hf", "4c", 0, 0.0678, 0.25], ["Hf", "4c", 0, 0.7976, 0.25], ["B", "4c", 0, 0.3868, 0.25], ["B", "4c", 0, 0.4774, 0.25], ["B", "4c", 0, 0.6601, 0.25]], "relaxed_in": "r²SCAN", "starting_structure": "a calculated one, made by putting other elements into a structure from the Materials Project or the Crystallography Open Database and relaxing it with the learned potential PET-OMat"}, "ground_state": {"method": "r²SCAN", "program": "dft", "energy_above_hull_meV_per_atom": 7, "magnetic_order": "none"}, "notes_on_the_results": {"notes": ["The free electrons' plasma energy is 4.28 eV (3.8 along a, 3.8 along b and 5.1 along c). The plasmon is given for light polarised along c, where the crystal conducts best. That polarisation's ε₁ first rises through zero at 1.38 eV, but with an ε₂ of 17 that is too damped to count as a plasmon. The lowest zero that is sharp, or has little loss, is the plasmon at 22.18 eV.", "Up to 8 eV, the mean ε₂ of the transitions between bands has a local peak of 26 at 1.0 eV. For light polarised along c, the ε₂ of the transitions between bands is already over 1 at 0.3 eV, the lowest energy that is looked at, so no onset is given. A clear window, in which it stays under 1 just above the plasmon, is looked for only where the plasmon lies under 5 eV.", "The absorption of a small sphere of it in water has no strong, clear peak between 0.5 and 5 eV, but rises to 46 μm² per μm³ by 5 eV. The sphere's plasmon needs ε₁ near −3.5 and a small ε₂.", "From 6.24 eV to 7.96 eV, ε₁ is negative for one polarisation and positive for another, and that is the widest of several such stretches. But to count as hyperbolic it has to be larger in size than ε₂ in both, and no such range is 0.05 eV wide. Within that stretch it comes nearest at 7.16 eV, where ε is −0.56 + 7.4i along a, 0.87 + 7.5i along b and 0.98 + 7.3i along c."]}, "run_times": {"this_property": ["r²SCAN single point with independent-particle optics (10 atoms, 640 k-points, 57 empty bands): 35 min on 4 vCPUs (AMD EPYC)."]}}